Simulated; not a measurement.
{"formula": "LaRuAl", "space_group": "Pnma", "property": "relaxed structure and formation energy", "method": {"name": "r²SCAN", "program": "dft", "known_error": "On alloys and other crystals with few anions or none in our tests, it missed measured formation enthalpies by 0.05 eV per atom and volumes by 1.5% on average. Its competing phases and elements may have used any of our builds. Put on one zero, their energies agreed within 0.13 meV per atom in nine of ten, but about one magnetic run in fifty ended in another state."}, "notes": ["A learned potential took the relaxation's first steps, and DFT finished it. No distortion of lower symmetry was looked for, except any that an order of spins or orbitals brings, so the crystal may be unstable against one.", "The hull is built from a list of measured and predicted phases of these elements, in the same method. Most of those were relaxed by a learned potential and then loosely by DFT, which in a few left the potential's cell as it was.", "In our tests the cohesive energies of 22 transition metals missed by 0.4 eV per atom on average, and a compound carries its elements' errors in proportion.", "The states at the Fermi level are averaged over about 0.1 eV.", "A label such as La1 counts that element's sites, in the structure's order.", "The formation energy is relative to double hcp La, hcp Ru and fcc Al.", "Our list of phases has no other structure of this formula, so none was compared."], "values": {"formation_energy_eV_per_atom": -0.506, "energy_above_hull_meV_per_atom": 66, "cohesive_energy_eV_per_atom": 5.11, "band_gap_eV": 0.0, "states_at_fermi_level_per_eV_per_atom": 0.63, "unenhanced_sommerfeld_coefficient_mJ_per_K2_per_mol_of_atoms": 1.48, "density_g_per_cm3": 7.18, "volume_Å3_per_atom": 20.59, "magnetic_order": "none", "dimensions_of_bonding": 3, "is_polar": false, "nearest_neighbours_Å": {"Ru–Al": 2.63, "La–Ru": 2.85}, "neighbours": {"La1": "5 Ru (1 at 2.85, 2 at 3.00 and 2 at 3.05 Å), 6 Al (2 at 3.26, 2 at 3.32 and 2 at 3.35 Å) and 4 La (1 at 3.67, 1 at 3.68 and 2 at 3.76 Å)", "La2": "5 Ru (2 at 2.92, 2 at 3.10 and 1 at 3.22 Å), 6 Al at 3.18 to 3.45 Å and 4 La (1 at 3.67, 1 at 3.68 and 2 at 3.78 Å)", "Ru1": "5 Al (2 at 2.63, 2 at 2.64 and 1 at 2.65 Å) and 4 La (1 at 2.85, 2 at 3.10 and 1 at 3.22 Å)", "Ru2": "3 Al (1 at 2.78, 1 at 2.84 and 1 at 2.86 Å) and 6 La (2 at 2.92, 2 at 3.00 and 2 at 3.05 Å)", "Al1": "4 Ru (2 at 2.63, 1 at 2.65 and 1 at 2.78 Å), 3 Al (1 at 2.90 and 2 at 2.91 Å) and 5 La (1 at 3.18, 2 at 3.21 and 2 at 3.32 Å)", "Al2": "4 Ru (2 at 2.64, 1 at 2.84 and 1 at 2.86 Å), 1 Al at 2.90 Å and 7 La at 3.26 to 3.45 Å"}, "lowest_mixture_of_other_formulas": [{"formula": "La5Ru3Al2", "space_group": "I2_13", "share_of_atoms": 0.667, "formation_energy_eV_per_atom": -0.475, "structure_is_from": "the Materials Project"}, {"formula": "Ru2Al3", "space_group": "I4/mmm", "share_of_atoms": 0.333, "formation_energy_eV_per_atom": -0.766, "structure_is_from": "the Materials Project"}], "energy_above_that_mixture_meV_per_atom": 66}, "structure": {"cell": {"a": 7.262, "b": 4.173, "c": 16.303}, "sites": [["La", "4c", 0.0274, 0.25, 0.22], ["La", "4c", 0.1641, 0.25, 0.437], ["Ru", "4c", 0.2201, 0.25, 0.0677], ["Ru", "4c", 0.2683, 0.25, 0.8157], ["Al", "4c", 0.0002, 0.25, 0.9376], ["Al", "4c", 0.1505, 0.25, 0.6483]], "relaxed_in": "r²SCAN", "before_relaxation": {"source": "a guess, made by putting other elements into another crystal's structure, and relaxing or resizing it with learned potentials", "space_group": "Pnma", "cell": {"a": 7.204, "b": 4.228, "c": 16.227}, "sites": [["La", "4c", 0.0149, 0.25, 0.22], ["La", "4c", 0.1544, 0.25, 0.4384], ["Ru", "4c", 0.2056, 0.25, 0.0747], ["Ru", "4c", 0.2885, 0.25, 0.8254], ["Al", "4c", 0.0088, 0.25, 0.9371], ["Al", "4c", 0.1606, 0.25, 0.6492]]}}, "notes_on_the_results": {"notes": ["No lower state came from starting with parallel or opposed spins."]}, "run_times": {"relaxation_and_ground_state": ["The learned potential PET-MAD, first guess at the structure, which DFT may not use (24 atoms): 16 s on 4 vCPUs (Intel Xeon).", "r²SCAN single point (24 atoms, 24 k-points, spin-polarised): 58 s on 4 vCPUs (Intel Xeon).", "r²SCAN single point, 11 runs: from 12 s (24 atoms, 80 k-points, light settings) to 2.4 min (48 atoms, 48 k-points, spin-polarised, light settings) on 16 vCPUs (Intel Xeon), summing to 9.0 min.", "r²SCAN relaxation (24 atoms, 84 k-points, 8 steps): 52 s on 16 vCPUs (Intel Xeon).", "r²SCAN single point with band energies (24 atoms, 100 k-points, bands at 118 k-points): 98 s on 16 vCPUs (Intel Xeon).", "Together these used 3.2 vCPU-hours."]}}